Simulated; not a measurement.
{"formula": "CaAl2Si2O8", "space_group": "P-1", "property": "point defect", "of": {"defect": "B on Si's site", "site": ["Si", "2i", 0.4044, 0.7607, 0.4459]}, "method": {"name": "HSE06 supercell at one k-point, with the atoms held where r²SCAN left them after a search in PBEsol, and corrected for its size", "program": "VASP 6.6.1, with our DFT code for the band gap and the permittivities, and pydefect 0.10.1 for the correction"}, "notes": ["The remaining notes are on the crystal's structure and ground state.", "The gap in r²SCAN is typically 20 to 30% too narrow, by our tests."], "caution": "Some of these results are doubtful; see the notes after them.", "values": {"stable_charges": null, "transition_levels": null}, "structure": {"cell": {"a": 8.149, "b": 8.765, "c": 9.474, "alpha": 89.68, "beta": 82.3, "gamma": 84.89}, "sites": [["Ca", "2i", 0.1892, 0.0816, 0.0767], ["Ca", "2i", 0.2677, 0.4224, 0.5], ["Al", "2i", 0.0238, 0.7778, 0.555], ["Al", "2i", 0.1114, 0.7278, 0.0475], ["Al", "2i", 0.3802, 0.4324, 0.8101], ["Al", "2i", 0.4997, 0.0598, 0.3112], ["Si", "2i", 0.0016, 0.4458, 0.2061], ["Si", "2i", 0.1064, 0.07, 0.706], ["Si", "2i", 0.4044, 0.7607, 0.4459], ["Si", "2i", 0.4762, 0.7462, 0.9544], ["O", "2i", 0.0066, 0.0651, 0.331], ["O", "2i", 0.0088, 0.7002, 0.8982], ["O", "2i", 0.026, 0.12, 0.8703], ["O", "2i", 0.0664, 0.3778, 0.3531], ["O", "2i", 0.089, 0.2071, 0.5901], ["O", "2i", 0.1337, 0.5592, 0.1377], ["O", "2i", 0.1828, 0.4658, 0.7539], ["O", "2i", 0.2282, 0.6983, 0.5108], ["O", "2i", 0.2924, 0.8255, 0.0217], ["O", "2i", 0.295, 0.0102, 0.7122], ["O", "2i", 0.3725, 0.9148, 0.3596], ["O", "2i", 0.3955, 0.2802, 0.9289], ["O", "2i", 0.4329, 0.1314, 0.1536], ["O", "2i", 0.4455, 0.5958, 0.8723], ["O", "2i", 0.4748, 0.2154, 0.4325], ["O", "2i", 0.4974, 0.3887, 0.6414]], "relaxed_in": "r²SCAN", "starting_structure": "a calculated one from the Materials Project"}, "ground_state": {"method": "r²SCAN", "program": "our DFT code", "energy_above_hull_meV_per_atom": 4, "magnetic_order": "none"}, "notes_on_the_results": {"notes": ["Charges from +3 to −1 were calculated, in a supercell of 104 atoms whose images lie 11.4 Å apart. There, at one mean-value k-point, away from Γ, VASP relaxed 17 defect structures with PBEsol, and then, with r²SCAN, the best at each charge that the defect held. A relaxation stops, often at its first step in the second functional, once it is predicted to gain under 4 meV more in the first or 8 meV in the second, and that gain is counted. One that runs out of steps may have up to 50 meV left. The size correction (after Kumagai and Oba) uses a static permittivity of 5.5 to 10.2 by axis. Of three sites it is on the one that is lowest at a charge of −1, by 0.04 and 0.22 eV in PBEsol. Its other charges were started only there, and on another site its levels may differ. Of the four sites that Si has, only three were calculated.", "VASP then ran HSE06 on three of the defect's structures and on the perfect cell, with the atoms held. Those are the states that were stable in r²SCAN or might become so, and the hybrid hasn't tested any other charge. The valence-band top is the perfect cell's highest level, moved by r²SCAN's step from its k-point to the true top, and the gap of 6.7 eV is HSE06's by our DFT code.", "Its levels in HSE06 aren't settled, since not every run finished soundly.", "Counting from the valence-band top, the study from r²SCAN's energies, in the same gap, has (+1/0) at 0.31 eV; (0/−1) at 2.12 eV. Not all of that study's levels are settled.", "These further numbers aren't settled. By HSE06's own states, at 0 and −1, (0/−1) lies 2.02 eV above the valence-band top.", "Another form of this crystal is 4 meV per atom lower, so this one may be unstable to a distortion that this supercell can't hold."], "on_the_method": {"known_error": "Only two deep acceptors' levels were checked, which were 0.06 and 0.13 eV deeper than measured."}}, "run_times": {"this_property": ["Our DFT code, r²SCAN single point (52 atoms, 16 k-points): 9 s on 16 vCPUs (AMD EPYC).", "Our DFT code, HSE06 single point (52 atoms, 12 k-points): 2.5 min on 32 vCPUs (AMD EPYC).", "Our DFT code, r²SCAN single point with band energies (52 atoms, 36 k-points, bands at 4 k-points): 17 s on 16 vCPUs (AMD EPYC).", "Our DFT code, r²SCAN DFPT Γ-point phonons, permittivity and Born charges with their ground state (52 atoms, 16 k-points, further k-points of its own for the field's response): 9 s on one H100 GPU.", "pydefect, finite-size charge corrections, 19 runs: 2 to 4 s each on 4 vCPUs (AMD EPYC), summing to 48 s.", "Its runs, timed or not, include those on the perfect crystal, and the semilocal search for the defect's structures."]}}